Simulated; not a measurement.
{"formula": "VNi3", "space_group": "I4/mmm", "property": "relaxed structure and ground state", "method": {"name": "r²SCAN+D3", "program": "dft", "in_general": "The crystal is relaxed with density functional theory in a plane-wave PAW code, using r²SCAN+D3, with spin. That is r²SCAN, a meta-GGA functional, with the D3(BJ) correction for dispersion forces. DFT starts from a learned potential's guess (PET-MAD or PET-OMat) where that lies near the starting structure, and from the starting structure too where the guess goes far. A few collinear magnetic orders are tried wherever a moment survives, and the relaxation keeps the starting symmetry unless such an order lowers it. All this is at 0 K, for perfectly ordered crystals, without zero-point energy, spin–orbit coupling or a Hubbard U. D3 adds an attraction between pairs of atoms, whose strength goes by their elements and their numbers of neighbours. It is used with Becke–Johnson damping and without its three-body term. D4 has one, but its pair terms differ too, since they depend on charges and have other fitted numbers. In the binding between layers, chains or molecules, that difference outweighed the triples in about half of 38 crystals that we compared. For some elements the pairs' strength can change abruptly with the number of neighbours, which put steps of up to 75 meV per atom in the energies of their measured crystals as we scaled the cells. Such steps turned up with Cr, Mn, Fe, Co, Ni, Ge, Mo, Tc, Ru, Pd, In, Sn, W, Re, Tl and Pb, though seldom with some of them."}, "notes": ["The dispersion term of r²SCAN+D3 can change abruptly with an atom's number of neighbours. As we scaled measured crystals' cells, this put steps of up to 15 meV per atom in the energies of some with Ni. We didn't check this crystal or its elements' references for such a step. One could make its cell and energy wrong."], "values": {"volume_Å3_per_atom": 10.68, "density_g_per_cm3": 8.82, "formation_energy_eV_per_atom": -0.23, "band_gap_eV": 0.0, "magnetic_order": "none"}, "structure": {"cell": {"a": 3.471, "c": 7.093}, "sites": [["V", "2a", 0, 0, 0], ["Ni", "2b", 0, 0, 0.5], ["Ni", "4d", 0, 0.5, 0.25]], "relaxed_in": "r²SCAN+D3", "starting_structure": "a measured one from the Crystallography Open Database", "before_relaxation": {"space_group": "I4/mmm", "cell": {"a": 3.54, "c": 7.22}, "sites": [["V", "2a", 0, 0, 0], ["Ni", "2b", 0, 0, 0.5], ["Ni", "4d", 0, 0.5, 0.25]]}}, "measured": ["Measured at an unlisted temperature: a = 3.540 Å and c = 7.220 Å (High Temp. Alloys: Theory Des., Conf. Proc., page 115, 1984; COD 1537762). The relaxed volume is 5.5% smaller."], "notes_on_the_results": {"notes": ["Relaxed VNi₃: space group I4/mmm, 4 atoms in the primitive cell, 10.68 Å³ per atom, 8.82 g/cm³", "Neighbours: V has 12 Ni (4 at 2.45 and 8 at 2.48 Å) [cuboctahedron]. Ni1 has 4 V at 2.45 Å and 8 Ni at 2.48 Å [cuboctahedron]. Ni2 has 8 Ni (4 at 2.45 and 4 at 2.48 Å) and 4 V at 2.48 Å [cuboctahedron]. The shortest V–V distance is 3.47 Å.", "Formation energy: −0.230 eV per atom, from bcc V (space group Im-3m) and ferromagnetic fcc Ni (space group Fm-3m).", "Magnetism: no moments. No lower state came from starting with parallel or opposed spins.", "Band gap (r²SCAN+D3): none, so it is a metal. The density of states at the Fermi level, averaged over about 0.1 eV, is 0.54 per eV per atom."]}, "run_times": {"this_calculation": ["r²SCAN+D3 single point, 9 runs: from 4 s (4 atoms, 800 k-points, light settings) to 12 s (8 atoms, 432 k-points, spin-polarised, light settings) on 4 vCPUs (AMD EPYC), summing to 53 s.", "r²SCAN+D3 single point (8 atoms, 500 k-points, spin-polarised, light settings): 14 s on 16 vCPUs (Intel Xeon).", "r²SCAN+D3 relaxation (4 atoms, 864 k-points, 6 steps): 7 s on 4 vCPUs (AMD EPYC).", "r²SCAN+D3 relaxation (4 atoms, 4,800 k-points, 7 steps): 8 s on 16 vCPUs (AMD EPYC).", "r²SCAN+D3 single point with band energies (4 atoms, 1,024 k-points, bands at 399 k-points): 10 s on 4 vCPUs (AMD EPYC).", "s-dftd3, D3 dispersion energies at several volumes (4 atoms): 1 s on 4 vCPUs (AMD EPYC).", "Together these used 11 vCPU-minutes."]}}